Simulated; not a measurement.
{"formula": "WO3", "space_group": "P-42_1m", "property": "core-level binding energy in X-ray photoemission", "of": {"line": "W 4f7/2"}, "method": {"name": "HSE06 without the valence electrons' spin–orbit coupling, with a core electron taken out of one atom in a supercell of 64 atoms, and the valence electrons relaxed (ΔSCF)", "program": "dft", "known_error": "In our tests without moments, this calculation in HSE06 put 15 measured lines of elements past Ti too low by 0.4 to 2.8 eV, so only differences between one element's crystals should be set against measurements."}, "notes": ["The hole leaves the supercell charged. The DFT code adds 0.42 eV for its periodic images, with the electrons' permittivity of 4.6 to 5.5 that it gives in r²SCAN.", "Counted from the valence band's top, an energy tells as much of that top as of the atom's charge, and a spectrum that is counted from the Fermi level would lie higher.", "The energies are the calculation's own, with no measured line to set their scale. In the supercell, the DFT code's search for a lower state of the electrons was off. Satellites, vibrations and surfaces are left out.", "The remaining notes are on the crystal's structure and ground state.", "The gap in r²SCAN is typically 20 to 30% too narrow, by our tests."], "values": {"binding_energy_from_the_valence_band_top_eV": 32.83, "counted_from": "the valence band's top"}, "structure": {"cell": {"a": 7.563, "c": 3.901}, "sites": [["W", "4e", 0.2309, 0.7309, 0.0599], ["O", "4e", 0.2437, 0.7437, 0.5093], ["O", "8f", 0.0057, 0.2509, 0.005]], "relaxed_in": "r²SCAN", "starting_structure": "a calculated one from the Materials Project"}, "ground_state": {"method": "r²SCAN", "program": "dft", "energy_above_hull_meV_per_atom": 0, "magnetic_order": "none"}, "notes_on_the_results": {"notes": ["The same calculation in plain r²SCAN gives 33.79 eV. Part of that difference is the core's own, and alike in all of the element's crystals."]}, "run_times": {"this_property": ["HSE06 single point (16 atoms, 32 k-points): 18 s on 16 vCPUs (AMD EPYC).", "r²SCAN DFPT permittivity and Born charges with their ground state (16 atoms, 80 k-points, further k-points of its own for the field's response): 43 s on 16 vCPUs (AMD EPYC).", "pydefect, image-charge correction: 1 s on 4 vCPUs (AMD EPYC).", "HSE06 ΔSCF core-level binding energy from a ground state and a spin-polarised core-hole run (64 atoms, 2×2×2 k-mesh): 26 min on 32 vCPUs (Intel Xeon).", "r²SCAN single point (16 atoms, 32 k-points): 6 s on 4 vCPUs (AMD EPYC).", "r²SCAN ΔSCF core-level binding energy from a ground state and a spin-polarised core-hole run (64 atoms, 2×2×2 k-mesh): 53 s on 16 vCPUs (AMD EPYC).", "Together these used 14 vCPU-hours."]}}